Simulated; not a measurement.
{"subject": "Diffusion of Os along the Σ5 (210)[001] symmetric tilt boundary of Rh (fcc)", "series": ["Solutes and the host's own atoms diffusing along the Σ5 (210)[001] symmetric tilt boundary of Rh (fcc), in which the moving element changes", "Diffusion of Os along grain boundaries of Rh (fcc), in which the boundary changes", "Diffusion of Os along the Σ5 (210)[001] symmetric tilt boundary of metals, in which the host changes"], "method": "Plane-wave PAW r²SCAN, at a cutoff of 540 eV, with no spin–orbit coupling, zero-point energy, tunnelling or entropy. The periodic cell has 150 sites and one defect, 8.5 Å from its images. Its size is fixed, as are the atoms at its second boundary, 13.1 Å away. The perfect crystal's cell has 108 sites, and meshes that are about as dense. A learned potential proposed the defect's forms and the hops between them, some of several atoms at once, within about 4.5 Å of the boundary. An optimiser of ours then relaxed on r²SCAN's forces the forms that might be lowest, and the forms and saddles of the lowest routes, aiming at 0.03 eV/Å, on 5 k-points and with a Gaussian smearing of 0.25 eV. Those runs had no spin. It passed by those of the host's hops that the potential, corrected by the case's DFT results, put about 0.3 eV or more under their route's top. Hops in which atoms pass from site to site in a ring round the cell were left out. Each relaxed hop was traced from end to end, in steps that move no atom by more than about 1 Å, so a short one may have no points but its ends and its top. No frequencies were calculated. Each energy is a single point on 25 k-points, with a search for lower electronic states, extrapolated from a smearing of 0.15 eV. There the program solves a few k-points and interpolates to the rest, and the search's trials take a coarser mesh. The other methods are such single points on r²SCAN's deciding structures, on 25 k-points, scaled to their own volume of Rh: PBEsol (360 eV, lengths × 0.9943) and RPBE (360 eV, lengths × 1.0142). Lengths, charges and moments are r²SCAN's. A route is a chain of hops that carries Os on without end, at least partly along the named direction, and its migration barrier is its highest point over that defect's lowest form. A guest and its vacancy or extra atom travel together, within about half the cell's width, so routes on which they part are left out. Each activation energy counts from the lowest state in its own cell, so where the boundary binds the mover it can have a higher one than the crystal and still carry more. An activation energy adds the cost of forming that defect from the lowest state of Os in the same cell, with the host's atoms taken from or given to the perfect crystal.", "known_errors": "In random cases without a gap, a second search, twice as hard and on another potential, changed the easiest direction's value by 0.03 eV on average (2% of the mean value), and by over 0.1 eV in 4 of 32, and the other direction's by 0.02 eV on average (1% of the mean value), and by over 0.1 eV in 3 of 32. In tests, mostly of metals' grain boundaries, a new search in a cell of about twice the area changed the easiest direction's value by 0.15 eV on average (8% of the mean value), and by over 0.1 eV in 7 of 12, and the other direction's by 0.13 eV on average (6% of the mean value), and by over 0.1 eV in 3 of 11. One ordered boundary or interface at 0 K isn't a real one, which is more disordered and has many routes.", "lab_check": "This sort missed its lab check, of activation energies in metals. Differences between guests in one metal were off by 0.41 eV, or 148% of their measured size. Differences between metals' self-diffusion were off by 0.50 eV, or 54% of their measured size. Most guests' measurements are of the triple product, which includes segregation, and were compared with the route's top over the guest in the perfect crystal. The median of three of our higher-energy boundaries stood for a polycrystal. Each was taken in its easiest direction, though a real polycrystal needs the harder ones too.", "clean_boundary": {"method": "r²SCAN", "crystal": "fcc", "sigma": 5, "disorientation_deg": 36.87, "energy_J_m2": 1.457, "excess_volume_A": 0.38, "work_of_separation_J_m2": 4.15, "roomiest_hole_radius_A": 2.2, "roomiest_hole_radius_in_the_bulk_A": 1.9, "repeat_in_coincidence_cells": 1, "found_by": "A search of 1,798 trials on interatomic potentials, ranked by the learned PET-MAD, varied the grains' slide, the boundary's number of atoms and its repeat, at the crystal's composition. r²SCAN relaxed the lowest candidates, and this is the lowest of those that ended soundly, or the simplest that ties with it."}, "doubts": ["Some of these results are doubtful; see the notes after them."], "in_the_perfect_crystal": [{"defect": "Os on a site", "searched": {"PET-MAD": {"starts": 5, "forms": 1}, "r²SCAN": {"forms": 1}}, "forms": [{"form": "A", "Os": {"neighbours_A": {"Rh": [2.67, 2.67, 2.67, 2.67, 2.67, 2.67, 2.67, 2.67, 2.67, 2.67, 2.67, 2.67]}, "next_atom_beyond_those_A": 3.81, "Voronoi_volume_A3": 13.4, "from_the_nearest_Rh_site_A": 0.0, "Bader_charge_e": 0.19}, "over_the_lowest_form_eV": {"r²SCAN": 0.0}}], "lowest_form_over_the_lowest_state_of_Os_here_eV": {"r²SCAN": 0.0, "PBEsol": 0.0, "RPBE": 0.0}}, {"defect": "Os in place of Rh, with one Rh vacancy", "searched": {"PET-MAD": {"starts": 20, "forms": 6, "paths": 12}, "r²SCAN": {"forms": 6, "paths": 1}}, "forms": [{"form": "A", "Os": {"neighbours_A": {"Rh": [2.66, 2.66, 2.66, 2.66, 2.67, 2.67, 2.68, 2.68, 2.68, 2.68, 2.69, 2.69]}, "next_atom_beyond_those_A": 3.8, "Voronoi_volume_A3": 13.5, "from_the_nearest_Rh_site_A": 0.02, "Bader_charge_e": 0.2}, "emptiest_Rh_site_before_it_was_emptied": {"neighbours_A": {"Rh": [2.69, 2.69, 2.69, 2.69, 2.69, 2.69, 2.69, 2.69, 2.69, 2.69, 2.69, 2.69]}, "next_atom_beyond_those_A": 3.8, "Voronoi_volume_A3": 13.7}, "nearest_atom_to_that_site_now_A": 2.64, "Os_to_that_A": 5.35, "over_the_lowest_form_eV": {"r²SCAN": 0.0}}, {"form": "B", "Os": {"neighbours_A": {"Rh": [2.67, 2.67, 2.67, 2.67, 2.67, 2.67, 2.67, 2.67, 2.67, 2.67, 2.67, 2.67]}, "next_atom_beyond_those_A": 3.81, "Voronoi_volume_A3": 13.5, "from_the_nearest_Rh_site_A": 0.0, "Bader_charge_e": 0.19}, "emptiest_Rh_site_before_it_was_emptied": {"neighbours_A": {"Rh": [2.69, 2.69, 2.69, 2.69, 2.69, 2.69, 2.69, 2.69, 2.69, 2.69, 2.69, 2.69]}, "next_atom_beyond_those_A": 3.8, "Voronoi_volume_A3": 13.7}, "nearest_atom_to_that_site_now_A": 2.64, "Os_to_that_A": 7.11, "over_the_lowest_form_eV": {"r²SCAN": 0.01}}, {"form": "C", "Os": {"neighbours_A": {"Rh": [2.67, 2.67, 2.67, 2.67, 2.67, 2.67, 2.67, 2.67, 2.67, 2.67, 2.68, 2.68]}, "next_atom_beyond_those_A": 3.81, "Voronoi_volume_A3": 13.5, "from_the_nearest_Rh_site_A": 0.0, "Bader_charge_e": 0.18}, "emptiest_Rh_site_before_it_was_emptied": {"neighbours_A": {"Rh": [2.69, 2.69, 2.69, 2.69, 2.69, 2.69, 2.69, 2.69, 2.69, 2.69, 2.69, 2.69]}, "next_atom_beyond_those_A": 3.8, "Voronoi_volume_A3": 13.7}, "nearest_atom_to_that_site_now_A": 2.64, "Os_to_that_A": 6.01, "over_the_lowest_form_eV": {"r²SCAN": 0.04}}, {"form": "D", "Os": {"neighbours_A": {"Rh": [2.63, 2.63, 2.63, 2.63, 2.64, 2.66, 2.66, 2.67, 2.67, 2.67, 2.68]}, "next_atom_beyond_those_A": 3.78, "Voronoi_volume_A3": 14.1, "from_the_nearest_Rh_site_A": 0.0, "Bader_charge_e": 0.19}, "emptiest_Rh_site_before_it_was_emptied": {"neighbours_A": {"Rh": [2.69, 2.69, 2.69, 2.69, 2.69, 2.69, 2.69, 2.69, 2.69, 2.69, 2.69, 2.69]}, "next_atom_beyond_those_A": 3.8, "Voronoi_volume_A3": 13.7}, "nearest_atom_to_that_site_now_A": 2.61, "Os_to_that_A": 2.68, "over_the_lowest_form_eV": {"r²SCAN": 0.08}}], "lowest_form_over_the_lowest_state_of_Os_here_eV": {"r²SCAN": 1.78, "PBEsol": 2.02, "RPBE": 1.67}, "main_hops": [{"hop": 1, "between_forms": ["D", "D"], "atoms_that_move_A": [["Os", 2.68]], "Os_at_the_top": {"neighbours_A": {"Rh": [2.43, 2.43, 2.44, 2.44, 2.86, 2.86, 2.9, 2.9]}, "next_atom_beyond_those_A": 3.54, "Voronoi_volume_A3": 16.9, "Bader_charge_e": 0.29, "moment_muB": 1.07}, "top_over_its_two_ends_eV": {"r²SCAN": [2.53, 2.53]}, "top_over_the_lowest_form_eV": {"r²SCAN": 2.61}}], "lowest_route_in_any_direction": {"hops_in_a_repeat": 4, "repeat_A": 2.69, "highest_hop": 1, "migration_barrier_eV": {"r²SCAN": 2.61, "PBEsol": 2.79, "RPBE": 2.47}}}, {"defect": "Os as an interstitial, or on a site beside an interstitial Rh atom", "not_calculated": "The learned potential put this defect's forms, and any routes that it found, over 1 eV above another's."}], "at_the_boundary": [{"defect": "Os on a site", "searched": {"PET-MAD": {"starts": 27, "forms": 11}, "r²SCAN": {"forms": 4}}, "forms": [{"form": "A", "Os": {"height_A": 1.16, "neighbours_A": {"Rh": [2.36, 2.54, 2.54, 2.55, 2.57, 2.62, 2.62, 2.74, 2.75, 2.88]}, "next_atom_beyond_those_A": 3.62, "Voronoi_volume_A3": 13.7, "from_the_nearest_Rh_site_A": 0.03, "Bader_charge_e": 0.22}, "over_the_lowest_form_eV": {"r²SCAN": 0.0}}, {"form": "B", "Os": {"height_A": 1.24, "neighbours_A": {"Rh": [2.36, 2.54, 2.54, 2.56, 2.57, 2.62, 2.62, 2.78, 2.78, 2.82]}, "next_atom_beyond_those_A": 3.62, "Voronoi_volume_A3": 13.8, "from_the_nearest_Rh_site_A": 0.04, "Bader_charge_e": 0.22}, "over_the_lowest_form_eV": {"r²SCAN": 0.02}}, {"form": "C", "Os": {"height_A": 2.66, "neighbours_A": {"Rh": [2.57, 2.57, 2.67, 2.67, 2.67, 2.68, 2.68, 2.68, 2.7, 2.7, 2.7, 2.79]}, "next_atom_beyond_those_A": 3.75, "Voronoi_volume_A3": 13.5, "from_the_nearest_Rh_site_A": 0.03, "Bader_charge_e": 0.18}, "over_the_lowest_form_eV": {"r²SCAN": 0.07}}], "lowest_form_over_the_lowest_state_of_Os_here_eV": {"r²SCAN": 0.0, "PBEsol": 0.0, "RPBE": 0.0}}, {"defect": "Os in place of Rh, with one Rh vacancy", "searched": {"PET-MAD": {"starts": 252, "forms": 232, "paths": 485}, "r²SCAN": {"forms": 38, "paths": 19, "further_tops_looked_at": 13}}, "forms": [{"form": "A", "Os": {"height_A": 1.16, "neighbours_A": {"Rh": [2.35, 2.52, 2.54, 2.54, 2.54, 2.61, 2.64, 2.74, 2.74, 2.91]}, "next_atom_beyond_those_A": 3.59, "Voronoi_volume_A3": 13.6, "from_the_nearest_Rh_site_A": 0.05, "Bader_charge_e": 0.21}, "emptiest_Rh_site_before_it_was_emptied": {"height_A": 1.15, "neighbours_A": {"Rh": [2.37, 2.58, 2.58, 2.6, 2.6, 2.65, 2.65, 2.78, 2.78, 2.85]}, "next_atom_beyond_those_A": 3.63, "Voronoi_volume_A3": 14.3}, "nearest_atom_to_that_site_now_A": 2.09, "Os_to_that_A": 3.79, "over_the_lowest_form_eV": {"r²SCAN": 0.0}}, {"form": "B", "Os": {"height_A": 2.7, "neighbours_A": {"Rh": [2.56, 2.56, 2.66, 2.67, 2.67, 2.68, 2.68, 2.7, 2.71, 2.71, 2.72, 2.75]}, "next_atom_beyond_those_A": 3.8, "Voronoi_volume_A3": 13.5, "from_the_nearest_Rh_site_A": 0.08, "Bader_charge_e": 0.19}, "emptiest_Rh_site_before_it_was_emptied": {"height_A": 1.22, "neighbours_A": {"Rh": [2.37, 2.59, 2.59, 2.6, 2.61, 2.64, 2.64, 2.79, 2.83, 2.83]}, "next_atom_beyond_those_A": 3.64, "Voronoi_volume_A3": 14.4}, "nearest_atom_to_that_site_now_A": 2.08, "Os_to_that_A": 3.71, "over_the_lowest_form_eV": {"r²SCAN": 0.01}}, {"form": "C", "Os": {"height_A": 1.23, "neighbours_A": {"Rh": [2.35, 2.53, 2.54, 2.56, 2.57, 2.61, 2.61, 2.77, 2.8, 2.81]}, "next_atom_beyond_those_A": 3.62, "Voronoi_volume_A3": 13.8, "from_the_nearest_Rh_site_A": 0.01, "Bader_charge_e": 0.22}, "emptiest_Rh_site_before_it_was_emptied": {"height_A": 1.15, "neighbours_A": {"Rh": [2.37, 2.58, 2.58, 2.6, 2.6, 2.65, 2.65, 2.78, 2.78, 2.85]}, "next_atom_beyond_those_A": 3.63, "Voronoi_volume_A3": 14.3}, "nearest_atom_to_that_site_now_A": 2.08, "Os_to_that_A": 4.48, "over_the_lowest_form_eV": {"r²SCAN": 0.05}}, {"form": "D", "Os": {"height_A": 1.24, "neighbours_A": {"Rh": [2.35, 2.53, 2.53, 2.56, 2.57, 2.6, 2.64, 2.77, 2.77, 2.83]}, "next_atom_beyond_those_A": 3.6, "Voronoi_volume_A3": 13.7, "from_the_nearest_Rh_site_A": 0.05, "Bader_charge_e": 0.22}, "emptiest_Rh_site_before_it_was_emptied": {"height_A": 1.22, "neighbours_A": {"Rh": [2.37, 2.59, 2.59, 2.6, 2.61, 2.64, 2.64, 2.79, 2.83, 2.83]}, "next_atom_beyond_those_A": 3.64, "Voronoi_volume_A3": 14.4}, "nearest_atom_to_that_site_now_A": 2.08, "Os_to_that_A": 4.62, "over_the_lowest_form_eV": {"r²SCAN": 0.12}}, {"form": "E", "Os": {"height_A": 1.9, "neighbours_A": {"Rh": [2.6, 2.6, 2.6, 2.64, 2.67, 2.68, 2.7, 2.7, 2.71, 2.71, 2.72]}, "next_atom_beyond_those_A": 3.67, "Voronoi_volume_A3": 14.3, "from_the_nearest_Rh_site_A": 0.05, "Bader_charge_e": 0.19}, "emptiest_Rh_site_before_it_was_emptied": {"height_A": 1.15, "neighbours_A": {"Rh": [2.37, 2.58, 2.58, 2.6, 2.6, 2.65, 2.65, 2.78, 2.78, 2.85]}, "next_atom_beyond_those_A": 3.63, "Voronoi_volume_A3": 14.3}, "nearest_atom_to_that_site_now_A": 2.09, "Os_to_that_A": 5.44, "over_the_lowest_form_eV": {"r²SCAN": 0.26}}, {"form": "F", "Os": {"height_A": 1.85, "neighbours_A": {"Rh": [2.61, 2.61, 2.63, 2.63, 2.63, 2.67, 2.69, 2.69, 2.74, 2.74, 2.74]}, "next_atom_beyond_those_A": 3.61, "Voronoi_volume_A3": 14.3, "from_the_nearest_Rh_site_A": 0.08, "Bader_charge_e": 0.18}, "emptiest_Rh_site_before_it_was_emptied": {"height_A": 1.15, "neighbours_A": {"Rh": [2.37, 2.58, 2.58, 2.6, 2.6, 2.65, 2.65, 2.78, 2.78, 2.85]}, "next_atom_beyond_those_A": 3.63, "Voronoi_volume_A3": 14.3}, "nearest_atom_to_that_site_now_A": 2.12, "Os_to_that_A": 3.83, "over_the_lowest_form_eV": {"r²SCAN": 0.28}}, {"form": "G", "Os": {"height_A": 1.91, "neighbours_A": {"Rh": [2.6, 2.6, 2.62, 2.63, 2.64, 2.65, 2.67, 2.68, 2.7, 2.73]}, "next_atom_beyond_those_A": 3.63, "Voronoi_volume_A3": 15.3, "from_the_nearest_Rh_site_A": 0.05, "Bader_charge_e": 0.19}, "emptiest_Rh_site_before_it_was_emptied": {"height_A": 1.22, "neighbours_A": {"Rh": [2.37, 2.59, 2.59, 2.6, 2.61, 2.64, 2.64, 2.79, 2.83, 2.83]}, "next_atom_beyond_those_A": 3.64, "Voronoi_volume_A3": 14.4}, "nearest_atom_to_that_site_now_A": 2.1, "Os_to_that_A": 2.69, "over_the_lowest_form_eV": {"r²SCAN": 0.4}}, {"form": "H", "Os": {"height_A": 1.97, "neighbours_A": {"Rh": [2.53, 2.53, 2.55, 2.61, 2.65, 2.65, 2.67, 2.67, 2.74, 2.74]}, "next_atom_beyond_those_A": 3.74, "Voronoi_volume_A3": 14.4, "from_the_nearest_Rh_site_A": 0.1, "Bader_charge_e": 0.19}, "emptiest_Rh_site_before_it_was_emptied": {"height_A": 2.78, "neighbours_A": {"Rh": [2.59, 2.59, 2.67, 2.67, 2.67, 2.69, 2.7, 2.71, 2.71, 2.72, 2.72, 2.88]}, "next_atom_beyond_those_A": 3.76, "Voronoi_volume_A3": 13.8}, "nearest_atom_to_that_site_now_A": 2.32, "Os_to_that_A": 2.68, "over_the_lowest_form_eV": {"r²SCAN": 0.63}}, {"form": "I", "Os": {"height_A": 1.91, "neighbours_A": {"Rh": [2.59, 2.61, 2.61, 2.65, 2.67, 2.69, 2.69, 2.7, 2.71, 2.72, 2.72]}, "next_atom_beyond_those_A": 3.69, "Voronoi_volume_A3": 14.3, "from_the_nearest_Rh_site_A": 0.06, "Bader_charge_e": 0.18}, "emptiest_Rh_site_before_it_was_emptied": {"height_A": 1.79, "neighbours_A": {"Rh": [2.6, 2.65, 2.65, 2.71, 2.71, 2.71, 2.73, 2.74, 2.74, 2.77, 2.77]}, "next_atom_beyond_those_A": 3.66, "Voronoi_volume_A3": 15.0}, "nearest_atom_to_that_site_now_A": 2.42, "Os_to_that_A": 5.31, "over_the_lowest_form_eV": {"r²SCAN": 0.82}}], "lowest_form_over_the_lowest_state_of_Os_here_eV": {"r²SCAN": 1.16, "PBEsol": 1.23, "RPBE": 1.04}, "main_hops": [{"hop": 1, "between_forms": ["H", "G"], "atoms_that_move_A": [["Rh", 2.17]], "Rh_at_the_top": {"height_A": 1.82, "neighbours_A": {"Os": [2.45], "Rh": [2.48, 2.53, 2.56, 2.59, 2.81, 3.0]}, "next_atom_beyond_those_A": 3.11, "Voronoi_volume_A3": 16.7, "Bader_charge_e": 0.01}, "top_over_its_two_ends_eV": {"r²SCAN": [0.7, 0.93]}, "top_over_the_lowest_form_eV": {"r²SCAN": 1.33}}, {"hop": 2, "between_forms": ["D", "G"], "atoms_that_move_A": [["Os", 2.72], ["Rh", 2.62]], "Os_at_the_top": {"height_A": 1.15, "neighbours_A": {"Rh": [2.41, 2.42, 2.48, 2.55, 2.61, 2.63, 2.64]}, "next_atom_beyond_those_A": 3.07, "Voronoi_volume_A3": 14.9, "Bader_charge_e": 0.24}, "top_over_its_two_ends_eV": {"r²SCAN": [1.23, 0.96]}, "top_over_the_lowest_form_eV": {"r²SCAN": 1.36}}, {"hop": 3, "between_forms": ["D", "F"], "atoms_that_move_A": [["Rh", 2.53], ["Os", 2.48], ["Rh", 2.08]], "Os_at_the_top": {"height_A": 1.37, "neighbours_A": {"Rh": [2.38, 2.45, 2.46, 2.49, 2.53, 2.59]}, "next_atom_beyond_those_A": 3.0, "Voronoi_volume_A3": 15.2, "Bader_charge_e": 0.24}, "top_over_its_two_ends_eV": {"r²SCAN": [1.35, 1.2]}, "top_over_the_lowest_form_eV": {"r²SCAN": 1.48}}, {"hop": 4, "between_forms": ["I", "E"], "atoms_that_move_A": [["Rh", 2.39]], "Rh_at_the_top": {"height_A": 1.28, "neighbours_A": {"Rh": [2.47, 2.48, 2.55, 2.55, 2.57]}, "next_atom_beyond_those_A": 2.99, "Voronoi_volume_A3": 17.8, "Bader_charge_e": 0.02}, "top_over_its_two_ends_eV": {"r²SCAN": [0.72, 1.27]}, "top_over_the_lowest_form_eV": {"r²SCAN": 1.53}}], "lowest_route_along_[001]": {"hops_in_a_repeat": 6, "repeat_A": {"[001]": 3.8, "[1-20]": 0.0}, "highest_hop": 2, "migration_barrier_eV": {"r²SCAN": 1.36, "PBEsol": 1.45, "RPBE": 1.26}}, "lowest_route_along_[1-20]": {"hops_in_a_repeat": 14, "repeat_A": {"[001]": 1.9, "[1-20]": 4.25}, "highest_hop": 4, "migration_barrier_eV": {"r²SCAN": 1.53, "PBEsol": 1.64, "RPBE": 1.41}}}, {"defect": "Os as an interstitial, or on a site beside an interstitial Rh atom", "searched": {"PET-MAD": {"starts": 161, "forms": 30, "paths": 408}, "r²SCAN": {"forms": 18, "paths": 5, "further_tops_looked_at": 6}}, "forms": [{"form": "A", "Os": {"height_A": 1.25, "neighbours_A": {"Rh": [2.4, 2.57, 2.57, 2.57, 2.59, 2.62, 2.62, 2.65, 2.78, 2.78]}, "next_atom_beyond_those_A": 3.71, "Voronoi_volume_A3": 13.9, "from_the_nearest_Rh_site_A": 0.03, "Bader_charge_e": 0.22}, "Rh_atom_farthest_off_a_site": {"height_A": 0.1, "neighbours_A": {"Rh": [2.37, 2.39, 2.49, 2.49, 2.51, 2.51, 2.59, 2.72, 2.73]}, "next_atom_beyond_those_A": 3.02, "Voronoi_volume_A3": 12.6, "from_the_nearest_Rh_site_A": 2.07}, "Os_to_that_A": 3.79, "host_atoms_well_off_their_sites": 1, "over_the_lowest_form_eV": {"r²SCAN": 0.0}}, {"form": "B", "Os": {"height_A": 2.72, "neighbours_A": {"Rh": [2.58, 2.58, 2.58, 2.66, 2.67, 2.68, 2.68, 2.68, 2.69, 2.69, 2.71, 2.84]}, "next_atom_beyond_those_A": 3.77, "Voronoi_volume_A3": 13.4, "from_the_nearest_Rh_site_A": 0.04, "Bader_charge_e": 0.19}, "Rh_atom_farthest_off_a_site": {"height_A": 0.09, "neighbours_A": {"Rh": [2.36, 2.38, 2.48, 2.49, 2.51, 2.52, 2.57, 2.69, 2.72]}, "next_atom_beyond_those_A": 3.05, "Voronoi_volume_A3": 12.5, "from_the_nearest_Rh_site_A": 2.07}, "Os_to_that_A": 4.33, "host_atoms_well_off_their_sites": 1, "over_the_lowest_form_eV": {"r²SCAN": 0.01}}, {"form": "C", "Os": {"height_A": 4.46, "neighbours_A": {"Rh": [2.62, 2.64, 2.64, 2.65, 2.66, 2.67, 2.67, 2.68, 2.7, 2.7, 2.71, 2.72]}, "next_atom_beyond_those_A": 3.64, "Voronoi_volume_A3": 13.5, "from_the_nearest_Rh_site_A": 0.03, "Bader_charge_e": 0.2}, "Rh_atom_farthest_off_a_site": {"height_A": 0.09, "neighbours_A": {"Rh": [2.36, 2.38, 2.48, 2.49, 2.51, 2.52, 2.57, 2.7, 2.71]}, "next_atom_beyond_those_A": 3.07, "Voronoi_volume_A3": 12.6, "from_the_nearest_Rh_site_A": 2.06}, "Os_to_that_A": 5.3, "host_atoms_well_off_their_sites": 1, "over_the_lowest_form_eV": {"r²SCAN": 0.02}}, {"form": "D", "Os": {"height_A": 1.24, "neighbours_A": {"Rh": [2.43, 2.49, 2.5, 2.52, 2.58, 2.63, 2.64, 2.65, 2.78, 2.92, 3.1]}, "next_atom_beyond_those_A": 3.63, "Voronoi_volume_A3": 13.6, "from_the_nearest_Rh_site_A": 0.18, "Bader_charge_e": 0.22}, "Rh_atom_farthest_off_a_site": {"height_A": 0.08, "neighbours_A": {"Rh": [2.37, 2.38, 2.49, 2.51, 2.53, 2.58, 2.7, 2.7], "Os": [2.49]}, "next_atom_beyond_those_A": 3.01, "Voronoi_volume_A3": 12.6, "from_the_nearest_Rh_site_A": 2.07}, "Os_to_that_A": 2.49, "host_atoms_well_off_their_sites": 1, "over_the_lowest_form_eV": {"r²SCAN": 0.08}}, {"form": "E", "Os": {"height_A": 0.16, "neighbours_A": {"Rh": [2.34, 2.39, 2.48, 2.48, 2.5, 2.51, 2.52, 2.68, 2.68, 2.95]}, "next_atom_beyond_those_A": 3.33, "Voronoi_volume_A3": 12.3, "from_the_nearest_Rh_site_A": 2.03, "Bader_charge_e": 0.22}, "over_the_lowest_form_eV": {"r²SCAN": 0.11}}, {"form": "F", "Os": {"height_A": 0.01, "neighbours_A": {"Rh": [2.68, 2.71, 2.72, 2.72, 2.75, 2.79, 2.83, 2.85, 2.86, 2.94, 2.96, 2.96, 2.98]}, "next_atom_beyond_those_A": 3.73, "Voronoi_volume_A3": 15.9, "from_the_nearest_Rh_site_A": 0.1, "Bader_charge_e": 0.09}, "Rh_atom_farthest_off_a_site": {"height_A": 0.09, "neighbours_A": {"Rh": [2.37, 2.39, 2.47, 2.49, 2.49, 2.52, 2.57, 2.71], "Os": [2.68]}, "next_atom_beyond_those_A": 3.03, "Voronoi_volume_A3": 12.5, "from_the_nearest_Rh_site_A": 2.07}, "Os_to_that_A": 2.68, "host_atoms_well_off_their_sites": 1, "over_the_lowest_form_eV": {"r²SCAN": 0.73}}], "lowest_form_over_the_lowest_state_of_Os_here_eV": {"r²SCAN": 1.24, "PBEsol": 1.27, "RPBE": 1.11}, "main_hops": [{"hop": 1, "between_forms": ["E", "D"], "atoms_that_move_A": [["Rh", 2.13], ["Os", 2.13]], "Os_at_the_top": {"height_A": 0.59, "neighbours_A": {"Rh": [2.36, 2.43, 2.46, 2.48, 2.52, 2.67, 2.68, 2.7]}, "next_atom_beyond_those_A": 3.06, "Voronoi_volume_A3": 13.6, "Bader_charge_e": 0.21}, "top_over_its_two_ends_eV": {"r²SCAN": [0.97, 1.0]}, "top_over_the_lowest_form_eV": {"r²SCAN": 1.08}}, {"hop": 2, "between_forms": ["one that isn't listed", "F"], "atoms_that_move_A": [["Rh", 2.44], ["Os", 1.98]], "Os_at_the_top": {"height_A": 0.04, "neighbours_A": {"Rh": [2.34, 2.44, 2.45, 2.5, 2.51]}, "next_atom_beyond_those_A": 2.86, "Voronoi_volume_A3": 15.1, "Bader_charge_e": 0.26}, "top_over_the_lowest_form_eV": {"r²SCAN": 1.34}}, {"hop": 3, "between_forms": ["F", "E"], "atoms_that_move_A": [["Rh", 2.59], ["Os", 2.43]], "Os_at_the_top": {"height_A": 0.06, "neighbours_A": {"Rh": [2.32, 2.45, 2.45, 2.55, 2.56, 2.71, 2.74, 2.87, 2.88]}, "next_atom_beyond_those_A": 3.15, "Voronoi_volume_A3": 14.2, "Bader_charge_e": 0.21}, "top_over_its_two_ends_eV": {"r²SCAN": [0.61, 1.24]}, "top_over_the_lowest_form_eV": {"r²SCAN": 1.35}}], "lowest_route_along_[001]": {"hops_in_a_repeat": 3, "repeat_A": {"[001]": 3.8, "[1-20]": 0.0}, "highest_hop": 1, "migration_barrier_eV": {"r²SCAN": 1.08, "PBEsol": 1.17, "RPBE": 1.0}}, "lowest_route_along_[1-20]": {"hops_in_a_repeat": 3, "repeat_A": {"[001]": 1.9, "[1-20]": 4.25}, "highest_hop": 3, "migration_barrier_eV": {"r²SCAN": 1.35, "PBEsol": 1.44, "RPBE": 1.23}}}], "result": {"in the perfect crystal": {"carried_in_r²SCAN_by": "Os in place of Rh, with one Rh vacancy", "activation_energy_eV": {"r²SCAN": 4.39, "PBEsol": 4.81, "RPBE": 4.14}}, "along [001]": {"carried_in_r²SCAN_by": "Os as an interstitial, or on a site beside an interstitial Rh atom", "activation_energy_eV": {"r²SCAN": 2.32, "PBEsol": 2.44, "RPBE": 2.1}}, "along [1-20]": {"carried_in_r²SCAN_by": "Os as an interstitial, or on a site beside an interstitial Rh atom", "activation_energy_eV": {"r²SCAN": 2.59, "PBEsol": 2.72, "RPBE": 2.33}}, "segregation_energy_eV_negative_if_bound": {"r²SCAN": -0.1, "PBEsol": -0.07, "RPBE": -0.09}, "easiest_top_over_the_lowest_state_in_the_perfect_crystal_eV": {"r²SCAN": 2.22, "PBEsol": 2.37, "RPBE": 2.02}, "easiest_direction_less_the_perfect_crystal_eV": {"r²SCAN": -2.07, "PBEsol": -2.37, "RPBE": -2.04}, "agreement": "The methods agree on the sign. In r²SCAN, PBEsol and RPBE the activation energy is lower along the boundary. They span 0.33 eV, or 14% of the largest.", "with_the_segregation_energy_counted": {"about": "That difference plus the segregation energy is the change in the activation energy of the flux of Os, while it's dilute and in equilibrium with the perfect crystal. A strongly bound one soon fills its sites, and then gains less.", "easiest_direction_less_the_perfect_crystal_eV": {"r²SCAN": -2.17, "PBEsol": -2.44, "RPBE": -2.13}, "agreement": "The methods agree on the sign. In r²SCAN, PBEsol and RPBE that flux has a lower activation energy along the boundary. They span 0.31 eV, or 13% of the largest."}, "log10_rates": {"about": "The common logarithm of (kT/h) exp(−E/kT), per second, with that activation energy as E. The prefactor is assumed, and entropies and correlation are left out, so it may be off by a few powers of ten.", "at_100_C": {"easiest direction": {"r²SCAN": -18.4, "PBEsol": -20.1, "RPBE": -15.5, "spread": 4.6}, "perfect crystal": {"r²SCAN": -46.4, "PBEsol": -52.1, "RPBE": -43.0, "spread": 9.1}}, "at_400_C": {"easiest direction": {"r²SCAN": -4.2, "PBEsol": -5.1, "RPBE": -2.6, "spread": 2.5}, "perfect crystal": {"r²SCAN": -19.7, "PBEsol": -22.9, "RPBE": -17.8, "spread": 5.1}}}}, "structures": {"of": "Os as an interstitial, or on a site beside an interstitial Rh atom, at the boundary, relaxed in r²SCAN", "cell_A": [[9.5016, -4.2492, 0.0], [0.0, 8.4984, 0.0], [0.0, 0.0, 26.248]], "boundary_at_z_A": 13.12, "symbols": "Rh Rh Rh Rh Rh Rh Rh Rh Rh Rh Rh Rh Rh Rh Rh Rh Rh Rh Rh Rh Rh Rh Rh Rh Rh Rh Rh Rh Rh Rh Rh Rh Rh Rh Rh Rh Rh Rh Rh Rh Rh Rh Rh Rh Rh Rh Rh Rh Rh Rh Rh Rh Rh Rh Rh Rh Rh Rh Rh Rh Rh Rh Rh Rh Rh Rh Rh Rh Rh Rh Rh Rh Rh Rh Rh Rh Rh Rh Rh Rh Rh Rh Rh Rh Rh Rh Rh Rh Rh Rh Rh Rh Rh Rh Rh Rh Rh Rh Rh Rh Rh Rh Rh Rh Rh Rh Rh Rh Rh Rh Rh Rh Rh Rh Rh Rh Rh Rh Rh Rh Rh Rh Rh Rh Rh Rh Rh Rh Rh Rh Rh Rh Rh Rh Rh Rh Rh Rh Rh Rh Rh Rh Rh Rh Rh Rh Rh Rh Rh Rh Os", "lowest_form_A": [[0.95, 2.61, 1.15], [2.85, 0.88, 1.79], [2.85, 0.83, 24.38], [0.95, 2.54, 25.02], [0.95, 0.02, 26.21], [4.75, 2.61, 1.15], [6.65, 0.88, 1.79], [6.65, 0.83, 24.38], [4.75, 2.54, 25.02], [4.75, 0.02, 26.21], [2.85, 6.86, 1.15], [4.75, 5.13, 1.79], [4.75, 5.08, 24.38], [2.85, 6.79, 25.02], [2.85, 4.27, 26.21], [8.55, 2.61, 1.15], [10.45, 0.88, 1.79], [10.45, 0.83, 24.38], [8.55, 2.54, 25.02], [8.55, 0.02, 26.21], [6.65, 6.86, 1.15], [8.55, 5.13, 1.79], [8.55, 5.08, 24.38], [6.65, 6.79, 25.02], [6.65, 4.27, 26.21], [-0.95, 3.44, 2.68], [0.95, 1.72, 3.55], [2.85, 0.04, 4.36], [-0.95, 2.6, 5.22], [0.95, 0.92, 6.06], [0.95, 3.47, 6.88], [2.84, 1.78, 7.76], [0.95, 0.09, 8.55], [0.95, 2.65, 9.46], [2.85, 0.94, 10.32], [-0.94, 3.44, 11.28], [2.86, 0.77, 15.87], [0.95, 4.03, 13.18], [0.95, 1.56, 14.27], [-0.97, 3.28, 14.98], [0.95, 2.49, 16.74], [-0.95, 4.17, 17.54], [2.85, 1.64, 18.41], [0.95, 3.34, 19.28], [0.95, 0.8, 20.11], [-0.95, 2.49, 20.95], [0.95, 4.2, 21.8], [0.95, 1.64, 22.61], [-0.95, 3.37, 23.49], [2.85, 3.44, 2.68], [4.75, 1.72, 3.56], [6.65, 0.04, 4.36], [2.85, 2.6, 5.22], [4.74, 0.9, 6.09], [4.74, 3.46, 6.89], [6.64, 1.77, 7.76], [4.74, 0.06, 8.6], [4.73, 2.63, 9.43], [6.61, 0.9, 10.26], [2.84, 3.44, 11.28], [4.78, 1.75, 11.9], [4.77, 4.21, 13.12], [4.74, 1.57, 14.29], [2.87, 3.28, 14.98], [6.62, 0.75, 15.87], [4.75, 2.48, 16.73], [2.85, 4.17, 17.54], [6.65, 1.63, 18.4], [4.75, 3.34, 19.27], [4.75, 0.78, 20.07], [2.85, 2.49, 20.95], [4.75, 4.2, 21.8], [4.75, 1.63, 22.6], [2.85, 3.37, 23.49], [0.95, 7.69, 2.68], [2.85, 5.97, 3.57], [4.75, 4.29, 4.36], [0.95, 6.84, 5.23], [2.85, 5.15, 6.11], [2.84, 7.72, 6.88], [4.76, 6.02, 7.76], [2.84, 4.32, 8.65], [2.86, 6.89, 9.41], [4.79, 5.15, 10.26], [0.95, 7.82, 10.99], [3.07, 5.98, 11.88], [2.87, 8.54, 12.99], [2.93, 5.77, 14.32], [0.95, 6.61, 13.03], [4.79, 5.0, 15.87], [2.86, 6.74, 16.76], [0.95, 8.45, 17.61], [4.76, 5.88, 18.4], [2.85, 7.59, 19.29], [2.85, 5.03, 20.06], [0.95, 6.74, 20.94], [2.85, 8.44, 21.81], [2.85, 5.88, 22.6], [0.95, 7.62, 23.49], [6.65, 3.44, 2.68], [8.55, 1.72, 3.57], [10.45, 0.04, 4.36], [6.65, 2.59, 5.23], [8.55, 0.9, 6.11], [8.56, 3.47, 6.88], [10.45, 1.76, 7.78], [8.56, 0.07, 8.65], [8.54, 2.64, 9.42], [10.45, 0.91, 10.38], [6.61, 3.47, 11.19], [8.33, 1.72, 11.89], [8.53, 4.3, 12.99], [8.47, 1.52, 14.32], [6.65, 3.3, 14.95], [10.45, 0.73, 15.85], [8.54, 2.49, 16.76], [6.66, 4.17, 17.56], [10.45, 1.63, 18.41], [8.56, 3.34, 19.29], [8.55, 0.78, 20.06], [6.65, 2.48, 20.94], [8.55, 4.19, 21.81], [8.55, 1.63, 22.6], [6.65, 3.37, 23.49], [4.75, 7.69, 2.68], [6.65, 5.97, 3.56], [8.55, 4.29, 4.36], [4.75, 6.84, 5.23], [6.66, 5.15, 6.09], [6.66, 7.71, 6.89], [8.56, 6.03, 7.76], [6.66, 4.31, 8.6], [6.67, 6.88, 9.43], [8.56, 5.19, 10.32], [4.79, 7.72, 11.19], [6.63, 6.0, 11.9], [6.63, 8.46, 13.12], [6.66, 5.82, 14.29], [4.75, 7.55, 14.95], [8.54, 5.02, 15.86], [6.65, 6.73, 16.73], [4.74, 8.42, 17.56], [8.55, 5.89, 18.41], [6.65, 7.59, 19.27], [6.66, 5.03, 20.07], [4.75, 6.73, 20.94], [6.65, 8.44, 21.8], [6.65, 5.88, 22.6], [4.75, 7.62, 23.49], [0.95, -0.89, 15.2], [0.95, 1.72, 11.88]], "top_of_the_easiest_route_A": [[0.95, 2.61, 1.15], [2.85, 0.88, 1.79], [2.85, 0.83, 24.38], [0.95, 2.54, 25.02], [0.95, 0.02, 26.21], [4.75, 2.61, 1.15], [6.65, 0.88, 1.79], [6.65, 0.83, 24.38], [4.75, 2.54, 25.02], [4.75, 0.02, 26.21], [2.85, 6.86, 1.15], [4.75, 5.13, 1.79], [4.75, 5.08, 24.38], [2.85, 6.79, 25.02], [2.85, 4.27, 26.21], [8.55, 2.61, 1.15], [10.45, 0.88, 1.79], [10.45, 0.83, 24.38], [8.55, 2.54, 25.02], [8.55, 0.02, 26.21], [6.65, 6.86, 1.15], [8.55, 5.13, 1.79], [8.55, 5.08, 24.38], [6.65, 6.79, 25.02], [6.65, 4.27, 26.21], [-0.95, 3.46, 2.68], [0.95, 1.75, 3.57], [2.85, 0.08, 4.36], [-0.96, 2.64, 5.23], [0.95, 0.96, 6.1], [0.94, 3.53, 6.88], [2.85, 1.85, 7.76], [0.95, 0.16, 8.62], [0.96, 2.74, 9.41], [2.81, 1.03, 10.28], [-0.89, 3.7, 11.09], [1.02, 1.87, 11.92], [0.98, 4.28, 13.11], [0.96, 1.47, 14.3], [-0.96, 3.18, 14.84], [2.86, 0.67, 15.85], [0.94, 2.4, 16.74], [-0.94, 4.09, 17.54], [2.85, 1.56, 18.41], [0.95, 3.27, 19.28], [0.96, 0.72, 20.08], [-0.95, 2.45, 20.95], [0.95, 4.16, 21.81], [0.95, 1.61, 22.6], [-0.95, 3.35, 23.49], [2.85, 3.46, 2.68], [4.75, 1.75, 3.56], [6.65, 0.07, 4.37], [2.85, 2.64, 5.22], [4.75, 0.97, 6.09], [4.75, 3.53, 6.9], [6.65, 1.86, 7.77], [4.75, 0.17, 8.6], [4.76, 2.74, 9.45], [6.64, 1.04, 10.32], [2.87, 3.56, 11.25], [4.74, 1.84, 11.9], [4.68, 3.95, 13.33], [4.75, 1.46, 14.31], [2.81, 3.21, 14.98], [6.66, 0.64, 15.84], [4.74, 2.39, 16.74], [2.83, 4.08, 17.57], [6.66, 1.56, 18.4], [4.75, 3.27, 19.28], [4.76, 0.73, 20.07], [2.85, 2.44, 20.94], [4.75, 4.16, 21.81], [4.75, 1.61, 22.6], [2.85, 3.35, 23.48], [0.95, 7.71, 2.68], [2.85, 6.0, 3.57], [4.75, 4.33, 4.36], [0.94, 6.89, 5.22], [2.85, 5.21, 6.1], [2.85, 7.78, 6.88], [4.74, 6.09, 7.77], [2.84, 4.4, 8.62], [2.83, 6.99, 9.41], [4.71, 5.24, 10.25], [0.94, 7.81, 11.25], [2.78, 6.12, 11.9], [2.84, 8.51, 13.12], [2.87, 5.72, 14.28], [1.0, 7.45, 14.98], [4.68, 4.89, 15.91], [2.88, 6.64, 16.73], [0.98, 8.33, 17.57], [4.76, 5.82, 18.43], [2.86, 7.52, 19.28], [2.86, 4.97, 20.08], [0.96, 6.69, 20.94], [2.86, 8.41, 21.81], [2.85, 5.86, 22.6], [0.95, 7.6, 23.48], [6.65, 3.46, 2.68], [8.55, 1.75, 3.56], [10.45, 0.08, 4.36], [6.65, 2.64, 5.22], [8.54, 0.97, 6.08], [8.54, 3.53, 6.9], [10.44, 1.85, 7.76], [8.54, 0.17, 8.6], [8.54, 2.74, 9.45], [10.48, 1.03, 10.29], [6.64, 3.7, 11.37], [8.54, 1.88, 11.91], [8.64, 4.0, 13.32], [8.57, 1.47, 14.31], [6.65, 3.13, 15.03], [10.46, 0.67, 15.85], [8.57, 2.39, 16.74], [6.65, 4.09, 17.56], [10.46, 1.56, 18.41], [8.56, 3.27, 19.28], [8.56, 0.73, 20.07], [6.65, 2.44, 20.94], [8.55, 4.16, 21.81], [8.55, 1.61, 22.6], [6.65, 3.35, 23.48], [4.75, 7.71, 2.68], [6.65, 6.0, 3.57], [8.55, 4.33, 4.36], [4.74, 6.89, 5.23], [6.65, 5.21, 6.12], [6.64, 7.78, 6.91], [8.55, 6.1, 7.78], [6.64, 4.42, 8.68], [6.64, 6.97, 9.49], [8.55, 5.24, 10.29], [4.65, 7.93, 11.07], [5.45, 6.17, 12.48], [6.7, 8.58, 13.0], [6.68, 5.6, 14.52], [4.78, 7.42, 14.88], [8.63, 4.89, 15.92], [6.65, 6.66, 16.79], [4.76, 8.34, 17.53], [8.56, 5.82, 18.43], [6.66, 7.53, 19.28], [6.66, 4.98, 20.07], [4.76, 6.7, 20.95], [6.65, 8.41, 21.81], [6.65, 5.86, 22.61], [4.75, 7.6, 23.49], [-1.58, 1.97, 12.53]]}, "notes_on_the_results": {"doubts": ["For Os in place of Rh, with one Rh vacancy, in the perfect crystal: the final single point at its highest point in any direction is magnetic, which lowers it by 0.06 eV in r²SCAN, and it wasn't relaxed in that state."]}, "run_times": ["search for forms and paths on the learned potential PET-MAD, 27 runs (107 to 151 atoms): 2 to 4,082 s each on 8 vCPUs (AMD EPYC, AMD EPYC 9755, Intel Xeon).", "search for forms and paths on the learned potential PET-MAD, 3 runs (149 to 151 atoms): 66 to 3,398 s each on 16 vCPUs (AMD EPYC, AMD EPYC 9755).", "force constants on the learned potential PET-MAD, from which DFT's optimiser starts, 29 runs (149 to 151 atoms): 46 to 282 s each on 8 vCPUs (AMD EPYC, AMD EPYC 9755, Intel Xeon).", "r²SCAN relaxations of forms, paths and saddles in the DFT code, 33 runs (149 to 151 atoms): 20 to 136 s each on one H100.", "r²SCAN single point, with a search for lower electronic states, in the DFT code, 31 runs (107 to 151 atoms): 42 to 114 s each on one H100.", "PBEsol stresses of the perfect crystal, for its lattice, in the DFT code (1 atoms): 6 s on 16 vCPUs (AMD EPYC).", "PBEsol single point, with a search for lower electronic states, in the DFT code, 13 runs (149 to 151 atoms): 27 to 32 s each on one H100.", "RPBE stresses of the perfect crystal, for its lattice, in the DFT code (1 atoms): 5 s on 16 vCPUs (AMD EPYC).", "RPBE single point, with a search for lower electronic states, in the DFT code, 13 runs (149 to 151 atoms): 27 to 53 s each on one H100.", "r²SCAN single point, with a search for lower electronic states, in the DFT code (150 atoms): 2,064 s on 16 vCPUs (Intel Xeon 6975P-C).", "PBEsol single point, with a search for lower electronic states, in the DFT code (150 atoms): 33 s on one H200.", "RPBE single point, with a search for lower electronic states, in the DFT code (150 atoms): 27 s on one H200.", "r²SCAN relaxations of forms, paths and saddles in the DFT code, 7 runs (107 to 108 atoms): 322 to 1,110 s each on 8 vCPUs (AMD EPYC 9755).", "PBEsol single point, with a search for lower electronic states, in the DFT code, 5 runs (107 to 108 atoms): 139 to 456 s each on 8 vCPUs (AMD EPYC, AMD EPYC 9755).", "RPBE single point, with a search for lower electronic states, in the DFT code, 5 runs (107 to 108 atoms): 259 to 913 s each on 8 vCPUs (AMD EPYC, AMD EPYC 9755).", "r²SCAN single point, with a search for lower electronic states, in the DFT code (108 atoms): 37 s on one H200."]}